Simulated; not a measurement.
{"formula": "RbV2WO8", "space_group": "C2/m", "property": "Bader charges", "method": {"name": "r²SCAN+U (U = 1 eV on V and 3 eV on W), with Bader's analysis of the density", "program": "our DFT code", "known_error": "In our tests on over 100 crystals, our DFT code's and VASP's mean charges of an element differed by 0.01 e in the median, and by about 0.3 e at most, in perchlorates, where our DFT code's match a calculation with all the electrons."}, "notes": ["Sites are numbered by element in the order of the structure's list, and are given only where an element's atoms differ by 0.05 e or more.", "A Bader charge is not an oxidation state: in a salt it's usually smaller, and in an alloy it also counts how the atoms share the space.", "Our own script averages the atoms' charges, and gives any maximum of the density on a bond between two like atoms of a non-metal or metalloid to those atoms.", "Electrons between the atoms, as in an electride, count as an atom's unless the density has a maximum there.", "The values leave out spin–orbit coupling.", "The remaining notes are on the crystal's structure and ground state.", "The magnetic orders were compared without spin–orbit coupling, which is strong on W, and can change which is lowest.", "r²SCAN+U can choose the wrong magnetic order, or give one to a crystal that really has none.", "A U can give moments to a compound with one d electron that really has none, as it does the metal SrVO₃, and VO₂, whose ions really pair.", "With a U, an order of the d orbitals can distort a crystal far more than it really does."], "caution": "The crystal's structure or ground state is in some doubt; see the notes after the results.", "structure": {"cell": {"a": 9.267, "b": 5.6, "c": 7.993, "beta": 92.74}, "sites": [["Rb", "2a", 0, 0, 0], ["V", "4i", 0.3572, 0, 0.7097], ["W", "2c", 0, 0, 0.5], ["O", "4i", 0.1992, 0, 0.5847], ["O", "4i", 0.3223, 0, 0.9054], ["O", "8j", 0.0441, 0.2395, 0.3362]], "relaxed_in": "r²SCAN+U (U = 1 eV on V and 3 eV on W)", "starting_structure": "a calculated one from the Alexandria database"}, "values": {"mean_charges_e": {"Rb": 0.91, "V": 2.27, "W": 3.09, "O": -1.07}, "charges_of_unlike_sites_e": {"O1": -1.09, "O2": -0.91, "O3": -1.14}, "mean_basin_volumes_Å3": {"Rb": 27.4, "V": 8.0, "W": 9.2, "O": 17.6}}, "ground_state": {"method": "r²SCAN+U", "program": "our DFT code", "energy_above_hull_meV_per_atom": 46, "magnetic_order": "antiferromagnetic"}, "notes_on_the_results": {"notes": ["The basins leave out 7% of the cell, where the density is under 0.001 electrons per bohr³.", "The remaining notes are on the crystal's structure and ground state.", "The crystal's relaxation began in space group P-3m1 with 12 atoms in the primitive cell, and didn't keep that symmetry.", "The ground state's Fermi level lies about 0.7 eV above a gap of about 2.0 eV, with 2 electrons between them for every 24 atoms.", "The crystal comes out as a metal with its U, which suits insulators: a U favours moments, and an order of charges or orbitals that would open a gap can be missed."]}, "run_times": {"this_property": ["Our DFT code, r²SCAN+U single point with Bader charges (24 atoms, 243 k-points, spin-polarised): 68 s on 16 vCPUs (Intel Xeon)."]}}